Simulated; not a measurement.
{"material": "amorphous SiO₂/largely crystalline HfO₂ with an oxide layer of 75% Ti and 25% Pr", "family": "dipole layers between amorphous silica and largely crystalline hafnia", "design": {"dopant": "Ti", "codopant": "Pr", "share": 25}, "added_cations_1e14_per_cm2": {"Pr": 1.81, "Ti": 5.44}, "method": "Learned potentials made this structure. NEP89 quenched the two films, and PET-MAD relaxed them, and then, with every mass set to 25 u, melted the middle of the stack at 5000 K, held it at 3200 K for 4.5 ps, cooled it to 1400 K in 9 ps and then to 100 K, and relaxed it. r²SCAN in our DFT code at 500 eV (PAW, Γ point, dipole correction) then relaxed it for up to 12 steps, towards 0.12 eV/Å. Atoms tagged 0 stayed where the potentials put them, and those tagged 2 moved as one body. The undoped stacks' and crystalline oxides' values were calculated beforehand in our DFT code, with the same PAW files. A threshold shift is the vacuum step of a blank, which is the same stack with a layer of HfO₂, less this stack's. The learned potential is poor for open 4f shells, so it melted La in place of Pr, and only the DFT relaxation tells the two apart. There Pr is trivalent, with its 4f electrons held in the core, so their levels are left out of the gap.", "check_against_measurements": "This method missed its check: for six elements, differences between mean shifts were 0.32 V off, where 0.25 was allowed and predicting no change gives 0.44. That supports a large change's direction, and not its size. The other quantities are unchecked. No measured shift was compared for Pr. Measured with Ti alone, in other stacks: about +0.25 V for 1 nm of its oxide (Maeng et al., Applied Physics Letters 96, 082905, 2010).", "limits": "There is no silicon channel, gate metal or fixed charge, and the layer was put at the interface by hand. The potentials have no explicit long-range electrostatics. PET-MAD's energies favour large dipoles more than r²SCAN's do, so it probably exaggerates differences between layers. The slab's free faces can set its gap. The melt's height is fixed by an assumed volume for each oxide, which the added thickness mostly repeats.", "note": "This is one small glass. Its step scatters from glass to glass by 0.6 to 1.2 V, depending on the layer, so only the mean of many is a prediction. A state's shares are as our DFT code divides it among the atoms, and another division would give other shares.", "caution": "Some of these results are doubtful; see the notes after them.", "zero_of_the_shifts": "The blank only adds HfO₂ to HfO₂, which should shift nothing, yet its vacuum step lies 0.26 ± 0.05 V from that of the stack with no layer, for an unknown cause. So the zero of these shifts is unsure by about that much, and those from the blank were mostly more negative than the measured ones. This layer's mean shift is negative from the blank and positive from the stack with no layer, so the calculation doesn't show which way it moves a threshold.", "threshold_shift_of_all_cells_V": {"mean": -0.144, "standard_error": 0.068, "cells": 127, "mean_from_the_stack_with_no_layer": 0.122}, "r2SCAN": {"vacuum_step_hafnia_less_silica_eV": -0.738, "slab_gap_eV": 2.889, "highest_filled_state_shares": {"Si": 0.0, "O": 0.94, "Hf": 0.06, "Pr": 0.0, "Ti": 0.0}, "lowest_empty_state_shares": {"Si": 0.01, "O": 0.2, "Hf": 0.01, "Pr": 0.01, "Ti": 0.77}, "threshold_shift_V": -0.889, "largest_force_left_eV_per_angstrom": 0.11, "dopants": {"Pr": {"effective_coordination_number": 5.64, "oxygen_bond_angstrom": 2.407, "share_of_its_oxygens_on_Si": 0.17, "share_of_its_oxygens_on_Hf": 0.75}, "Ti": {"effective_coordination_number": 4.71, "oxygen_bond_angstrom": 1.906, "share_of_its_oxygens_on_Si": 0.46, "share_of_its_oxygens_on_Hf": 0.46}}, "Si_O_Si_bridges": 41, "oxygens_on_one_Si": 14, "O_O_bonds": 0}, "structure_from_the_learned_potentials": {"cell_angstrom": [10.5, 10.5, 29.0], "elements": "Si Si O O Si O O Si O Si Si Si O O O O Si Si O O O O Si O O O O O Si O Si O O O O O Si O Si O Si O O O O O O O O O Si O Si Si Si Si O Si O O O O O Si Si O O O O O O Si O O O O O O Hf O O O O O Hf O O Hf O Hf O O Hf O O O Hf Hf O Hf Hf O O Hf O O O O Hf Hf O Hf Hf Hf O O O O Hf O O O O O O O Hf O Hf Hf O O Hf O O O O Hf Hf Hf O Hf O O O O O Pr O O O O Ti Ti O Ti O Ti O O Ti O Ti Pr O O O", "tags": "10011110111001011101001010100101101010011100011111101000111000010011101011221221211222222111112112122221121222212121111222111111212221212121112211111111111111111111111", "positions_angstrom": [[8.566, 1.366, 11.889], [10.06, 7.42, 6.331], [2.42, 7.739, 7.47], [3.2, 8.041, 9.818], [6.529, 8.37, 10.199], [0.712, 3.452, 9.505], [6.655, 4.87, 10.6], [6.4, 3.985, 6.878], [5.518, 1.731, 11.076], [2.304, 1.002, 12.26], [5.267, 1.663, 12.72], [7.18, 6.887, 6.025], [9.618, 8.591, 7.383], [1.376, 10.261, 12.835], [2.889, 2.609, 8.394], [0.975, 9.405, 10.062], [10.155, 3.339, 10.694], [7.878, 4.643, 9.582], [6.654, 5.325, 5.935], [10.37, 4.646, 11.614], [2.307, 5.9, 5.674], [6.117, 7.909, 5.294], [5.265, 5.682, 10.483], [0.992, 3.598, 6.868], [4.254, 4.562, 9.9], [8.722, 7.001, 5.466], [0.753, 6.88, 10.483], [6.251, 1.048, 8.442], [8.091, 9.01, 7.748], [6.189, 0.558, 13.554], [3.432, 8.661, 8.32], [2.234, 1.051, 10.624], [1.567, 2.191, 13.102], [0.709, 1.144, 8.315], [7.807, 0.729, 10.632], [4.889, 4.062, 7.447], [9.958, 6.126, 11.057], [2.571, 5.163, 8.148], [4.986, 8.916, 5.92], [2.286, 8.054, 12.215], [1.651, 0.204, 9.339], [7.032, 7.912, 11.659], [0.806, 8.001, 5.427], [0.138, 6.085, 7.092], [6.625, 2.439, 6.297], [7.939, 10.301, 15.415], [5.606, 9.72, 10.288], [7.753, 2.437, 12.792], [8.666, 3.331, 10.065], [8.896, 5.908, 9.821], [3.381, 10.384, 16.392], [2.778, 10.134, 8.313], [1.793, 8.109, 10.659], [1.266, 2.675, 8.203], [3.678, 4.028, 8.514], [6.469, 0.862, 6.817], [4.565, 6.083, 11.859], [7.754, 7.118, 12.861], [9.543, 2.224, 14.874], [7.447, 4.266, 8.077], [7.717, 10.283, 6.761], [4.834, 8.659, 7.526], [3.55, 8.438, 5.233], [6.272, 0.71, 10.06], [1.484, 5.181, 6.923], [7.299, 7.582, 7.511], [10.073, 1.925, 11.487], [7.785, 9.009, 9.34], [4.859, 8.349, 13.597], [5.354, 0.035, 5.892], [2.282, 7.069, 14.393], [2.321, 7.546, 5.855], [6.802, 1.984, 15.904], [7.495, 2.607, 18.255], [3.624, 4.447, 23.716], [6.069, 7.941, 23.764], [10.485, 2.575, 18.388], [6.389, 6.189, 21.952], [7.506, 0.941, 22.231], [5.07, 2.821, 17.746], [3.668, 6.186, 21.755], [2.332, 0.848, 19.968], [2.644, 7.922, 20.157], [8.923, 9.689, 21.755], [7.506, 4.44, 22.238], [8.877, 7.942, 23.712], [3.623, 0.942, 23.707], [2.257, 7.938, 22.233], [6.064, 0.937, 23.756], [3.791, 6.212, 19.636], [4.476, 5.766, 14.516], [9.075, 0.354, 13.081], [9.55, 9.51, 16.226], [7.682, 6.035, 18.081], [8.87, 0.943, 23.708], [7.169, 9.932, 18.259], [1.355, 1.122, 18.181], [10.171, 6.189, 23.341], [4.908, 0.851, 19.277], [2.258, 4.44, 22.238], [4.922, 9.687, 23.335], [6.388, 2.691, 21.949], [1.143, 9.69, 21.953], [1.154, 4.452, 18.625], [5.005, 4.378, 19.791], [6.068, 4.436, 23.767], [2.401, 1.136, 16.495], [8.916, 2.694, 21.755], [4.92, 6.188, 23.343], [2.254, 0.941, 22.236], [3.667, 2.697, 21.757], [9.193, 6.284, 19.565], [7.509, 7.939, 22.237], [8.924, 2.831, 19.675], [1.138, 6.189, 21.946], [10.211, 10.32, 18.006], [3.008, 9.56, 17.787], [7.664, 7.886, 20.029], [3.933, 2.667, 19.561], [8.875, 4.447, 23.713], [3.67, 9.687, 21.751], [1.137, 2.69, 21.946], [10.23, 5.587, 17.695], [5.138, 6.133, 17.991], [10.146, 7.982, 19.644], [2.505, 4.53, 20.188], [8.846, 9.559, 19.532], [8.356, 0.952, 20.171], [10.17, 9.688, 23.342], [6.365, 4.437, 18.262], [0.819, 7.937, 23.763], [0.813, 0.941, 23.765], [4.919, 2.69, 23.342], [7.672, 4.446, 20.046], [0.818, 4.437, 23.763], [2.485, 5.955, 18.092], [3.626, 7.94, 23.706], [3.786, 9.606, 19.674], [10.168, 2.69, 23.34], [6.605, 7.868, 18.121], [8.599, 8.042, 17.138], [6.172, 9.329, 14.769], [6.393, 9.688, 21.944], [8.916, 6.191, 21.755], [3.812, 0.933, 12.784], [9.296, 6.892, 12.336], [5.728, 8.131, 16.323], [8.882, 6.082, 15.942], [5.061, 8.124, 19.437], [0.011, 8.041, 15.14], [10.256, 4.552, 20.054], [0.517, 10.441, 15.12], [6.194, 1.358, 17.551], [3.752, 7.058, 13.144], [4.978, 0.16, 16.249], [5.91, 4.679, 14.313], [2.908, 9.319, 15.25], [7.838, 1.536, 14.518], [7.188, 5.662, 13.36], [7.674, 8.005, 14.204], [0.17, 1.206, 13.839], [5.288, 3.107, 13.478], [1.45, 8.787, 14.167], [3.552, 7.051, 16.361], [2.45, 2.901, 18.266], [5.692, 7.059, 9.675], [6.685, 4.705, 15.953]]}, "structure_after_r2SCAN": {"cell_angstrom": [10.5, 10.5, 29.0], "elements": "Si Si O O Si O O Si O Si Si Si O O O O Si Si O O O O Si O O O O O Si O Si O O O O O Si O Si O Si O O O O O O O O O Si O Si Si Si Si O Si O O O O O Si Si O O O O O O Si O O O O O O Hf O O O O O Hf O O Hf O Hf O O Hf O O O Hf Hf O Hf Hf O O Hf O O O O Hf Hf O Hf Hf Hf O O O O Hf O O O O O O O Hf O Hf Hf O O Hf O O O O Hf Hf Hf O Hf O O O O O Pr O O O O Ti Ti O Ti O Ti O O Ti O Ti Pr O O O", "tags": "10011110111001011101001010100101101010011100011111101000111000010011101011221221211222222111112112122221121222212121111222111111212221212121112211111111111111111111111", "positions_angstrom": [[8.585, 1.411, 11.848], [10.06, 7.42, 6.331], [2.42, 7.739, 7.47], [3.201, 8.054, 9.818], [6.506, 8.405, 10.185], [0.725, 3.478, 9.494], [6.658, 4.898, 10.589], [6.4, 3.985, 6.878], [5.54, 1.824, 11.01], [2.347, 1.097, 12.203], [5.298, 1.805, 12.653], [7.18, 6.887, 6.025], [9.618, 8.591, 7.383], [1.437, 10.351, 12.76], [2.889, 2.609, 8.394], [0.974, 9.433, 10.059], [10.165, 3.383, 10.68], [7.879, 4.666, 9.575], [6.654, 5.325, 5.935], [10.357, 4.695, 11.599], [2.307, 5.9, 5.674], [6.117, 7.909, 5.294], [5.264, 5.704, 10.48], [0.992, 3.598, 6.868], [4.256, 4.582, 9.894], [8.722, 7.001, 5.466], [0.77, 6.893, 10.429], [6.251, 1.048, 8.442], [8.091, 9.01, 7.748], [6.231, 0.694, 13.45], [3.432, 8.661, 8.32], [2.273, 1.096, 10.57], [1.59, 2.303, 12.997], [0.709, 1.144, 8.315], [7.813, 0.749, 10.614], [4.889, 4.062, 7.447], [9.963, 6.17, 11.016], [2.571, 5.163, 8.148], [4.986, 8.916, 5.92], [2.251, 8.087, 12.201], [1.659, 0.218, 9.333], [7.02, 7.978, 11.643], [0.806, 8.001, 5.427], [0.138, 6.085, 7.092], [6.625, 2.439, 6.297], [7.928, 10.446, 15.345], [5.592, 9.76, 10.289], [7.816, 2.54, 12.71], [8.681, 3.358, 10.044], [8.896, 5.936, 9.789], [3.383, 10.633, 16.206], [2.778, 10.134, 8.313], [1.787, 8.132, 10.642], [1.266, 2.675, 8.203], [3.678, 4.028, 8.514], [6.469, 0.862, 6.817], [4.584, 6.115, 11.86], [7.798, 7.224, 12.827], [9.597, 2.286, 14.822], [7.447, 4.266, 8.077], [7.717, 10.283, 6.761], [4.834, 8.659, 7.526], [3.55, 8.438, 5.233], [6.277, 0.74, 10.054], [1.484, 5.181, 6.923], [7.299, 7.582, 7.511], [10.101, 1.956, 11.447], [7.769, 9.029, 9.329], [4.857, 8.446, 13.537], [5.354, 0.035, 5.892], [2.308, 7.173, 14.38], [2.321, 7.546, 5.855], [6.827, 2.157, 15.8], [7.574, 2.786, 18.126], [3.695, 4.668, 23.572], [6.14, 8.162, 23.62], [10.566, 2.776, 18.259], [6.46, 6.41, 21.807], [7.577, 1.162, 22.087], [5.154, 3.012, 17.676], [3.739, 6.407, 21.611], [2.376, 1.09, 19.826], [2.681, 8.139, 20.012], [8.994, 9.91, 21.61], [7.578, 4.661, 22.093], [8.948, 8.162, 23.568], [3.694, 1.163, 23.562], [2.329, 8.159, 22.089], [6.135, 1.158, 23.612], [3.835, 6.427, 19.502], [4.53, 5.907, 14.526], [9.096, 0.41, 13.037], [9.581, 9.707, 16.109], [7.723, 6.25, 17.959], [8.942, 1.164, 23.564], [7.165, 10.239, 18.116], [1.452, 1.327, 17.98], [10.242, 6.41, 23.196], [4.966, 1.047, 19.154], [2.329, 4.661, 22.094], [4.994, 9.908, 23.191], [6.459, 2.912, 21.805], [1.214, 9.911, 21.809], [1.211, 4.649, 18.473], [5.061, 4.603, 19.685], [6.139, 4.657, 23.623], [2.415, 1.405, 16.22], [8.988, 2.915, 21.611], [4.991, 6.408, 23.199], [2.325, 1.162, 22.092], [3.738, 2.918, 21.613], [9.265, 6.501, 19.425], [7.58, 8.16, 22.093], [9.008, 3.036, 19.532], [1.21, 6.409, 21.802], [10.262, 10.547, 17.855], [2.929, 9.94, 17.663], [7.705, 8.127, 19.884], [3.984, 2.893, 19.418], [8.946, 4.668, 23.569], [3.742, 9.908, 21.607], [1.208, 2.91, 21.802], [10.277, 5.795, 17.562], [5.215, 6.348, 17.897], [10.199, 8.202, 19.533], [2.565, 4.727, 20.031], [8.917, 9.778, 19.374], [8.444, 1.161, 20.027], [10.241, 9.909, 23.198], [6.419, 4.616, 18.17], [0.89, 8.158, 23.619], [0.885, 1.162, 23.621], [4.991, 2.91, 23.198], [7.746, 4.648, 19.898], [0.889, 4.658, 23.619], [2.544, 6.169, 17.956], [3.698, 8.161, 23.561], [3.767, 9.848, 19.54], [10.24, 2.911, 23.196], [6.634, 8.063, 18.032], [8.645, 8.322, 17.154], [6.188, 9.491, 14.667], [6.465, 9.909, 21.799], [8.988, 6.412, 21.611], [3.847, 1.076, 12.747], [9.323, 6.994, 12.265], [5.791, 8.315, 16.227], [8.855, 6.341, 15.871], [5.056, 8.391, 19.246], [-0.012, 8.167, 15.052], [10.333, 4.774, 19.914], [0.58, 10.539, 15.01], [6.287, 1.48, 17.515], [3.771, 7.128, 13.128], [4.991, 0.324, 16.094], [5.948, 4.806, 14.28], [2.931, 9.457, 15.161], [7.858, 1.68, 14.46], [7.25, 5.77, 13.339], [7.722, 8.131, 14.158], [0.2, 1.311, 13.742], [5.333, 3.252, 13.39], [1.458, 8.877, 14.092], [3.636, 7.292, 16.283], [2.526, 3.104, 18.088], [5.682, 7.085, 9.664], [6.762, 4.867, 15.884]]}, "notes_on_the_results": {"known_limit": "Where our DFT code holds a lanthanide's 4f shell in the core, it uses pslibrary's PAW files with an added f projector. That projector was set by agreement with VASP, so a repeat in VASP isn't wholly independent. "}, "run_times": ["melt and quench of 2 cells with the learned potential PET-MAD, 64 runs (167 atoms): 2,218 to 6,392 s each on 4 vCPUs (AMD EPYC, Intel Xeon).", "r²SCAN relaxation in our DFT code, 128 runs (167 atoms): 130 to 1,013 s each on 16 vCPUs (AMD EPYC, Intel Xeon).", "HSE06 single point in our DFT code, 4 runs (167 atoms): 500 to 757 s each on 16 vCPUs (AMD EPYC)."]}